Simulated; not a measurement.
{"formula": "NH4TcO4", "space_group": "I4_1/a", "property": "phonon spectrum", "method": {"name": "harmonic phonons by finite displacements in r²SCAN+rVV10", "program": "The DFT code for the forces and phonopy 4.13 for the interpolation, with our own scripts for the force constants and sums", "known_error": "In our tests of r²SCAN on insulators without moments, the highest optical frequency at Γ, without any longitudinal shift, was typically 1.3% from the measured one (91 crystals) and the entropy at 298 K 1.2% (62), with nine in ten within about 6 and 4%, but one soft polar mode was 30% too low."}, "notes": ["The force constants are from frozen waves at 4 distinct wavevectors, on a superlattice that is at least 11 Å across.", "The LO–TO splitting is from Born charges and ε∞ found by perturbation theory with r²SCAN.", "The optical frequencies at Γ are without the shift of the longitudinal modes.", "The sums over the modes are given whether or not the crystal survives to each temperature, and leave out anharmonicity and thermal expansion.", "The low modes, which move whole molecules or free atoms against one another, weren't tested against measurement.", "An instability between the calculated wavevectors could be missed, as could a weak one to a uniform strain.", "The Debye temperature is that of a Debye spectrum with the same mean frequency, and can lie far from the usual one, which rests on the sound waves.", "Wavevectors q are in the reciprocal axes of the conventional cell.", "The remaining notes are on the crystal's structure and ground state.", "In a crystal of molecules, the gap in r²SCAN+rVV10 was typically 35 to 45% narrower than by G₀W₀ in our tests."], "caution": "Some of these results are doubtful; see the notes after them.", "values": {"has_imaginary_modes": false, "highest_frequency_cm-1": 3411, "optical_frequencies_at_gamma_cm-1": [68, 70, 70, 87, 87, 116, 118, 118, 136, 171, 171, 177, 177, 199, 218, 256, 256, 284, 284, 321, 334, 336, 341, 341, 342, 351, 359, 362, 365, 365, 368, 889, 903, 903, 912, 912, 932, 948, 950, 1409, 1412, 1460, 1460, 1472, 1472, 1684, 1707, 1724, 1737, 3300, 3311, 3363, 3366, 3370, 3370, 3371, 3371], "highest_longitudinal_frequency_at_gamma_cm-1": 3411, "frequencies_at_zone_boundary_cm-1": {"q = (0, 0, 1)": [29, 29, 64, 64, 69, 69, 100, 100, 112, 112, 120, 120, 168, 168, 179, 179, 208, 208, 250, 250, 287, 287, 332, 332, 337, 337, 344, 344, 356, 356, 365, 365, 370, 370, 898, 898, 918, 918, 942, 942, 950, 950, 1422, 1422, 1458, 1458, 1474, 1474, 1691, 1691, 1737, 1737, 3305, 3305, 3366, 3366, 3370, 3370, 3371, 3371], "q = (1/2, 1/2, 0)": [43, 43, 52, 52, 65, 65, 98, 98, 103, 103, 117, 117, 175, 175, 180, 180, 207, 207, 274, 274, 277, 277, 320, 320, 339, 339, 344, 344, 357, 357, 362, 362, 373, 373, 908, 908, 919, 919, 929, 929, 950, 950, 1424, 1424, 1469, 1469, 1475, 1475, 1685, 1685, 1726, 1726, 3302, 3302, 3370, 3370, 3371, 3371, 3381, 3381], "q = (1/2, 0, 1/2)": [48, 54, 54, 66, 71, 82, 104, 105, 125, 126, 132, 159, 160, 162, 203, 205, 221, 222, 247, 260, 265, 273, 328, 328, 334, 335, 339, 350, 353, 362, 364, 370, 372, 373, 899, 900, 908, 910, 925, 950, 950, 963, 1412, 1414, 1467, 1469, 1473, 1475, 1685, 1687, 1727, 1733, 3301, 3304, 3363, 3365, 3370, 3370, 3384, 3400]}, "dispersion_cm-1": {"(ζ, 0, 0)": {"ζ = 0": [0, 0, 0, 68, 70, 70, 87, 90, 116, 118, 118, 136, 171, 177, 177, 199, 218, 231, 256, 270, 284, 284, 321, 334, 336, 341, 342, 351, 352, 359, 362, 365, 365, 368, 889, 903, 903, 912, 932, 948, 950, 970, 1409, 1412, 1460, 1472, 1472, 1477, 1684, 1707, 1724, 1737, 3300, 3311, 3363, 3366, 3370, 3370, 3371, 3411], "ζ = 1/2*": [45, 52, 52, 68, 74, 82, 103, 104, 124, 128, 132, 158, 161, 161, 202, 207, 219, 223, 248, 261, 263, 273, 328, 330, 331, 335, 342, 350, 351, 362, 366, 367, 370, 374, 899, 902, 904, 917, 921, 949, 950, 963, 1412, 1414, 1467, 1470, 1473, 1475, 1685, 1687, 1727, 1733, 3301, 3304, 3363, 3365, 3370, 3370, 3384, 3401], "ζ = 1": [29, 29, 64, 64, 69, 69, 100, 100, 112, 112, 120, 120, 168, 168, 179, 179, 208, 208, 250, 250, 287, 287, 332, 332, 337, 337, 344, 344, 356, 356, 365, 365, 370, 370, 898, 898, 918, 918, 942, 942, 950, 950, 1422, 1422, 1458, 1458, 1474, 1474, 1691, 1691, 1737, 1737, 3305, 3305, 3366, 3366, 3370, 3370, 3371, 3371]}, "(ζ, ζ, 0)": {"ζ = 0": [0, 0, 0, 68, 70, 70, 87, 90, 116, 118, 118, 136, 171, 177, 177, 199, 218, 231, 256, 270, 284, 284, 321, 334, 336, 341, 342, 351, 352, 359, 362, 365, 365, 368, 889, 903, 903, 912, 932, 948, 950, 970, 1409, 1412, 1460, 1472, 1472, 1477, 1684, 1707, 1724, 1737, 3300, 3311, 3363, 3366, 3370, 3370, 3371, 3411], "ζ = 1/4*": [16, 42, 45, 69, 70, 80, 87, 111, 114, 114, 126, 140, 161, 182, 192, 206, 211, 217, 245, 266, 269, 282, 322, 332, 337, 337, 346, 346, 351, 363, 363, 366, 367, 375, 897, 903, 911, 916, 923, 949, 950, 958, 1413, 1416, 1464, 1471, 1474, 1476, 1684, 1694, 1724, 1733, 3300, 3306, 3364, 3367, 3370, 3372, 3378, 3402], "ζ = 1/2": [43, 43, 52, 52, 65, 65, 98, 98, 103, 103, 117, 117, 175, 175, 180, 180, 207, 207, 274, 274, 277, 277, 320, 320, 339, 339, 344, 344, 357, 357, 362, 362, 373, 373, 908, 908, 919, 919, 929, 929, 950, 950, 1424, 1424, 1469, 1469, 1475, 1475, 1685, 1685, 1726, 1726, 3302, 3302, 3370, 3370, 3371, 3371, 3381, 3381]}, "(0, 0, ζ)": {"ζ = 0": [0, 0, 0, 68, 70, 70, 87, 87, 116, 118, 118, 136, 171, 171, 177, 177, 217, 218, 256, 256, 284, 284, 326, 334, 336, 341, 341, 342, 351, 359, 362, 365, 365, 375, 903, 903, 912, 912, 932, 948, 950, 953, 1409, 1435, 1460, 1460, 1472, 1472, 1684, 1707, 1725, 1737, 3300, 3311, 3366, 3366, 3370, 3370, 3371, 3371], "ζ = 1/2*": [22, 22, 41, 64, 64, 72, 94, 94, 115, 115, 117, 130, 169, 169, 178, 178, 212, 213, 253, 253, 285, 285, 328, 336, 338, 339, 339, 345, 352, 358, 361, 368, 368, 372, 900, 900, 916, 916, 935, 947, 950, 951, 1413, 1431, 1459, 1459, 1473, 1473, 1685, 1701, 1730, 1739, 3301, 3309, 3366, 3366, 3370, 3370, 3371, 3371], "ζ = 1": [29, 29, 64, 64, 69, 69, 100, 100, 112, 112, 120, 120, 168, 168, 179, 179, 208, 208, 250, 250, 287, 287, 332, 332, 337, 337, 344, 344, 356, 356, 365, 365, 370, 370, 898, 898, 918, 918, 942, 942, 950, 950, 1422, 1422, 1458, 1458, 1474, 1474, 1691, 1691, 1737, 1737, 3305, 3305, 3366, 3366, 3370, 3370, 3371, 3371]}}, "density_of_states": {"bin_width_cm-1": 200, "percent_of_modes": [26, 31, 0, 0, 13, 0, 0, 10, 7, 0, 0, 0, 0, 0, 0, 0, 13, 0]}, "mean_frequency_cm-1": 954, "mean_frequency_by_element_cm-1": {"N": 639, "H": 1724, "Tc": 288, "O": 431}, "debye_temperature_of_the_mean_frequency_K": 1831, "widest_gap_cm-1": 1561, "branch_groups": [{"branches": 18, "range_cm-1": [0, 231], "kinetic_energy_percent": {"O": 45, "Tc": 21, "N": 19, "H": 15}}, {"branches": 4, "range_cm-1": [245, 287], "kinetic_energy_percent": {"H": 62, "N": 25}}, {"branches": 12, "range_cm-1": [317, 376], "kinetic_energy_percent": {"O": 73, "H": 18}}, {"branches": 8, "range_cm-1": [889, 970], "kinetic_energy_percent": {"O": 84, "Tc": 15}}, {"branches": 2, "range_cm-1": [1409, 1435], "kinetic_energy_percent": {"H": 87, "N": 13}}, {"branches": 4, "range_cm-1": [1458, 1477], "kinetic_energy_percent": {"H": 86, "N": 14}}, {"branches": 2, "range_cm-1": [1683, 1707], "kinetic_energy_percent": {"H": 100}}, {"branches": 2, "range_cm-1": [1724, 1739], "kinetic_energy_percent": {"H": 100}}, {"branches": 2, "range_cm-1": [3300, 3311], "kinetic_energy_percent": {"H": 100}}, {"branches": 6, "range_cm-1": [3363, 3411], "kinetic_energy_percent": {"H": 91}}], "zero_point_energy_meV_per_atom": 177.5, "vibrational_free_energy_meV_per_atom": {"50 K": 177, "100 K": 175, "200 K": 165, "298 K": 150, "600 K": 78, "1000 K": -60}, "vibrational_entropy_J_per_K_mol_atoms": {"50 K": 2.3, "100 K": 5.8, "200 K": 12.3, "298 K": 17.2, "600 K": 28.1, "1000 K": 37.8}, "isochoric_heat_capacity_J_per_K_mol_atoms": {"50 K": 3.5, "100 K": 7.1, "200 K": 11.4, "298 K": 13.6, "600 K": 17.5, "1000 K": 20.3}, "isochoric_specific_heat_at_298_K_J_per_g_K": 0.753, "mean_on_site_force_constant_N_per_m": {"N": 1062, "H": 266, "Tc": 1136, "O": 278}, "rms_displacement_along_one_axis_at_298_K_Å": null, "rms_displacement_along_one_axis_at_0_K_Å": null, "rms_displacement_by_axis_at_298_K_Å": null}, "structure": {"origin_choice": 2, "cell": {"a": 5.692, "c": 12.951}, "sites": [["N", "4a", 0, 0.25, 0.125], ["H", "16f", 0.1119, 0.1532, 0.1701], ["Tc", "4b", 0, 0.25, 0.625], ["O", "16f", 0.1195, 0.0348, 0.7013]], "relaxed_in": "r²SCAN+rVV10", "starting_structure": "a measured one from the Crystallography Open Database"}, "ground_state": {"method": "r²SCAN+rVV10", "program": "dft", "energy_above_hull_meV_per_atom": 97, "magnetic_order": "none"}, "notes_on_the_results": {"notes": ["No mode is imaginary at the wavevectors that were calculated. Between them the interpolation dips to 18i cm⁻¹ in a few modes, which is probably its own error. Calculated directly at q = (1/8, 1/4, 1/8), where it gave 16i, the lowest mode is 24 cm⁻¹.", "The zone's boundary is listed only where a wave doubles the cell. The softest mode there has 47% of its kinetic energy on Tc and 41% on O, and moves the atoms mostly perpendicular to c. H moves furthest.", "The displacements are unsettled and may be far off, and the sums at 50 to 200 K are less sure than the rest, since they rest on the longest waves, which the interpolation makes too soft.", "The dispersion's lines are in the reciprocal axes of the conventional cell, and run from Γ up to the wave that doubles the primitive cell. A point with * is interpolated, which is least sure for the lowest branches, and can make a real mode imaginary. At ζ = 0 the longitudinal modes have their shift for that direction. Here the interpolation may well make the lowest modes too soft.", "The remaining notes are on the crystal's structure and ground state.", "Its volume ends 5% smaller than in the measured structure from which it began. The calculation leaves out thermal and zero-point expansion."]}, "run_times": {"this_property": ["r²SCAN+rVV10 single point, 2 runs (20 atoms): 10 s (4×4×4 k-mesh) and 13 s (48 k-points) on 4 vCPUs (Intel Xeon).", "r²SCAN+rVV10 single point, 102 runs: from 6 s (20 atoms, 4×4×4 k-mesh) to 71 s (160 atoms, 6 k-points) on 16 vCPUs, summing to 39 min.", "r²SCAN DFPT permittivity and Born charges with their ground state (20 atoms, 4×4×4 k-mesh, further k-points of its own for the field's response): 11 s on 16 vCPUs (Intel Xeon).", "phonopy, phonon spectrum and thermal properties from given force constants (20 atoms): 29 s on 4 vCPUs (Intel Xeon).", "phonopy, phonon density of states from given force constants (20 atoms): 11 s on 4 vCPUs (Intel Xeon).", "phonopy, phonon dispersion from given force constants (20 atoms): 1 s on 4 vCPUs (Intel Xeon).", "Together these used 10 vCPU-hours."]}}